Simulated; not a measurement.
{"formula": "TiO2", "space_group": "P2_1/c", "property": "point defect", "of": {"defect": "Ti vacancy"}, "method": {"name": "HSE06 supercell at one k-point, with the atoms held where r²SCAN left them after a search in PBEsol, and corrected for its size", "program": "VASP 6.6.1, with our DFT code for the band gap and the permittivities, and pydefect 0.10.1 for the correction"}, "notes": ["Charges from +2 to −4 were calculated, in a supercell of 96 atoms whose images lie 10.1 Å apart. There, at one mean-value k-point, away from Γ, VASP relaxed 77 defect structures with PBEsol, and then, with r²SCAN, the best at each charge that the defect held. A relaxation stops, often at its first step in the second functional, once it is predicted to gain under 4 meV more in the first or 8 meV in the second, and that gain is counted. One that runs out of steps may have up to 50 meV left. The size correction (after Kumagai and Oba) uses a static permittivity of 21 to 30 by axis.", "At a charge of −2 or above, the vacancy's holes can bond the anions around it in many ways. So further starting structures brought those anions together, or moved one towards the empty site. The most promising new structures, if any, were also relaxed in r²SCAN, and count where it finds them clearly lower. A still lower one isn't ruled out.", "Only the nearest neighbours are listed, so longer bonds may be left out.", "In such a compound of Ti, HSE06's gap may be too wide as well as too narrow, and the levels' depths err with it.", "The remaining notes are on the crystal's structure and ground state.", "The gap in r²SCAN is typically 20 to 30% too narrow, by our tests."], "caution": "Some of these results are doubtful; see the notes after them.", "values": {"host_band_gap_eV": 3.84, "stable_charges": [2, 0, -4], "further_charges_may_be_stable": true, "transition_levels": [{"charges": "+2/0", "above_valence_band_eV": 0.87, "below_conduction_band_eV": 2.97}, {"charges": "0/-4", "above_valence_band_eV": 1.75, "below_conduction_band_eV": 2.08}]}, "structure": {"cell": {"a": 4.804, "b": 4.866, "c": 5.04, "beta": 99.87}, "sites": [["Ti", "4e", 0.223, 0.0545, 0.2855], ["O", "4e", 0.0537, 0.742, 0.5366], ["O", "4e", 0.4365, 0.1777, 0.6477]], "relaxed_in": "r²SCAN", "starting_structure": "a calculated one from the Materials Project"}, "ground_state": {"method": "r²SCAN", "program": "our DFT code", "energy_above_hull_meV_per_atom": 41, "magnetic_order": "none"}, "notes_on_the_results": {"notes": ["VASP then ran HSE06 on eight of the defect's structures and on the perfect cell, with the atoms held. Those are the states that were stable in r²SCAN or might become so, and the hybrid hasn't tested any other charge. The valence-band top is the perfect cell's highest level, moved by r²SCAN's step from its k-point to the true top, and the gap of 3.8 eV is HSE06's by our DFT code.", "As the Fermi level rises through the gap, the defect's charge goes from +2 to 0, then −4. (+2/0) lies 0.87 eV above the valence-band top and 2.97 eV below the conduction-band bottom. It takes more than one electron at once, but there the charge +1 lies 0.04 eV higher, so near that a negative U isn't shown. (0/−4) lies 1.75 eV above the valence-band top and 2.08 eV below the conduction-band bottom. It takes more than one electron at once (negative U), and there the charge −1 lies 0.13 eV higher, −2 lies 0.35 eV higher and −3 lies 0.52 eV higher.", "Counting from the valence-band top, the study from r²SCAN's energies, in the same gap, has (+2/+1) at 0.60 eV; (+1/0) at 0.78 eV; (0/−4) at 1.59 eV.", "At a charge of −4, its 7 nearest O (at first 1.86 to 2.22 Å away) move about 0.15 Å outwards. At a charge of 0, one O atom nearby moves 1.5 Å towards the site, and then has 2 O at 1.45 Å. At a charge of +2, one O atom nearby moves 1.5 Å towards the site, and then has 2 O at 1.43 Å, and 5 atoms have between them formed 3 O–O bonds of 1.43 to 1.47 Å.", "At a charge of +1, HSE06 leaves a force of 1.7 eV/Å, net of any in the perfect cell, on an atom of a localised state that misses being stable by 0.04 eV, so that state might gain up to some tenths of an eV by relaxing.", "The remaining notes are on the crystal's structure and ground state.", "The crystal lies 41 meV per atom above another structure of this formula, a measured one (COD 7206075) in space group I4_1/amd.", "Another structure of this formula, a measured one (COD 9001681) in space group P4_2/mnm, lies 27 meV per atom below the crystal."], "on_the_method": {"known_error": "This sort of defect wasn't checked systematically, but donors' levels deeper than 0.1 eV were 0.3 eV from measured ones on average, and anion vacancies' 0.5 eV."}}, "run_times": {"this_property": ["Our DFT code, r²SCAN single point (12 atoms, 90 k-points): 7 s on 4 vCPUs (AMD EPYC).", "Our DFT code, HSE06 single point with band energies (12 atoms, 90 k-points, bands at 5 k-points): 59 s on 16 vCPUs (AMD EPYC).", "Our DFT code, r²SCAN single point with band energies (12 atoms, 160 k-points, bands at 4 k-points): 10 s on 4 vCPUs (AMD EPYC).", "Our DFT code, r²SCAN DFPT Γ-point phonons, permittivity and Born charges with their ground state (12 atoms, 126 k-points, further k-points of its own for the field's response): 22 s on 16 vCPUs (AMD EPYC).", "pydefect, finite-size charge corrections, 84 runs: 2 to 4 s each on 4 vCPUs, summing to 3.3 min.", "Its runs, timed or not, include those on the perfect crystal, and the semilocal search for the defect's structures."]}}